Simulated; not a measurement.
{"property": "core-level binding energies and their shifts (XPS)", "surface": "Ru(0001), with a quarter layer of O in hcp hollows (2×2)", "species": "HfCp2Cl2 (dichlorobis(cyclopentadienyl)hafnium), adsorbed whole. Its Hf is bonded to 1 O of the surface; 2 of its Cl are each bonded to 1 Ru of the surface.", "structure_from": "r²SCAN+rVV10 in our DFT code relaxed it, after a search with a learned potential. It's the lowest structure found in which the adsorbate stays whole, and its reactions, which may lead lower, weren't searched for. In that functional it lies at -2.36 eV from the clean slab and the free adsorbate.", "series": ["Core levels after adsorption of compounds of Hf on Ru(0001), with a quarter layer of O in hcp hollows (2×2), changing the ligands", "Core levels after adsorption of HfCp2Cl2 on metals with adsorbed O, changing the metal, with its usual cover of O", "Core levels after adsorption of HfCp2Cl2 on the metals, nitrides and oxides that meet in selective deposition, changing the surface", "Core levels after adsorption of HfCp2Cl2 on Ru(0001), changing how the surface is ended"], "slab": "The slab was cut from the bulk crystal, with 4 atomic layers. The lowest 2 are held at the bulk's places. Here its cell has 64 Ru, 4 O, Hf, 10 C, 10 H and 2 Cl in all, on 1.01 nm², which makes 0.99 of the added species per nm².", "definition": "A binding energy is the energy that takes one electron out of that atom's core shell, with the other electrons relaxed and the nuclei held, as in the main line of an X-ray photoelectron spectrum (XPS). It counts from the Fermi level. For a shift from a gas, the clean face's work function is added. A shift is this line less the other, so that a positive one is a higher binding energy. Its initial-state part is the change in the depth of the shell's Kohn–Sham level without a hole, and its final-state part is the rest, which is negative where the hole is better screened. Satellites, multiplets and vibrations are left out.", "method": "Plane-wave PAW DFT in VASP 6.6.1, in r²SCAN, RPBE and PBEsol, all on that one structure, with a cutoff of 450 eV, real-space projectors, Gaussian smearing of 0.15 eV, a shifted 3×3 mesh, and the Coulomb kernel cut off across the vacuum. The PAW files are Ru, O, Hf_sv_GW, C, H and Cl_GW. Each energy is the difference of two self-consistent total energies, with and without the hole (ΔSCF). The hole is spherical and has no spin, and the rest of the core is frozen. The runs have no spin. The electron goes to the Fermi level. Our own classical correction, for a charge and its mirror image with the calculated dipole, takes out the repulsion of the hole's periodic images. Charges are Bader's, from critic2, and count the hole's own. They're only a rough guide to a shift, since a hole makes its atom's basin swell, and the border between two atoms of one element moves easily. So a species' gain of Bader electrons overstates what the hole draws from the slab, most of all where its atom is bonded to the surface. A bond here is a distance within about 0.4 Å of the sum of two covalent radii.", "scale": "The calculation gives only differences, so each functional is made to match one measured line of each element, which no shift depends on: Hf 4f7/2 at 14.2 eV from the Fermi level in hafnium (as given by the X-Ray Data Booklet); Cl 2p3/2 at 207.39 eV in HCl gas (as given by Beach, 1985); C 1s at 290.84 eV in CH4 gas (as given by Wang and Chong, 2025); Ru 3d5/2 at 280 eV from the Fermi level in ruthenium (as given by the X-Ray Data Booklet); O 1s at 539.9 eV in H2O gas (as given by Ozaki et al., 2016).", "known_errors": "Our lab check was on faces of metals, clean and with atoms or small molecules. r²SCAN missed 19 measured shifts of the substrate's own top atoms by 0.07 eV on average, or 20% of their mean size (RPBE by 0.06 eV and PBEsol by 0.06 eV), and by 0.1 at most, and had the right sign in 15 of the 15 of 0.2 eV or more. It missed 34 binding energies by 0.20 eV on average, or 0.05% (RPBE by 0.26 eV and PBEsol by 0.27 eV), and by 0.7 at most. In a change of those from one species or surface to another it missed by 0.29 eV, or 23% of the changes' mean size. That met our own marks. It had no case like this one, with such a species on this sort of substrate, so these values' errors may be larger. A transition metal's own line in a compound is less sure: r²SCAN missed 6 measured shifts of Ti, Cr, Fe and Co between gases by 0.45 eV on average, or 18% (HSE06 by 0.30 eV). The scale of Hf is set in a metallic crystal, and carries over to other materials less well. On such scales r²SCAN's binding energies of gases were off from measurements by -0.1 to +0.1 eV for Sn, -1.2 to -0.3 eV for Ti, -1.1 to -0.3 eV for Cr, +0.3 to +0.4 eV for Fe and +0.2 to +0.9 eV for Co (at most 0.3%), and no other element was tested. A distance between such a line and another element's has that error too, and shifts between like compounds should be surer. On the molecules by which we chose the PAW files, r²SCAN's shifts differed on average from those of all-electron PySCF, whose whole core relaxes, by 0.04 eV for Hf (2%; 3 molecules; 0.25 eV in the final-state part alone), 0.09 eV for Cl (3%; 7 molecules; 0.03 eV in the final-state part alone), 0.05 eV for C (1%; 10 molecules; 0.03 eV in the final-state part alone), 0.34 eV for Ru (5%; 3 molecules; 0.07 eV in the final-state part alone) and 0.03 eV for O (2%; 8 molecules; 0.05 eV in the final-state part alone). In tests on Al, Cu or Ru, a line moved by 0.02 eV on average and 0.07 at most with the holes twice as far apart, at the same coverage (6 holes, in PBEsol); by 0.01 eV on average and 0.02 at most with a finer k-mesh (6 holes, in PBEsol); by 0.04 eV on average and 0.14 at most with a cutoff of 600 eV and exact projectors (6 holes, in r²SCAN). At the top of a tall species the holes' distance moved one by 0.11 eV. No thicker slab of a metal was tested. No shift of a surface species from a free molecule was checked against measurements, and such a one also has the error of the face's vacuum level. The lines are for this coverage, and include the field of the species in the other cells. In three PBEsol tests outside metals, a quarter of the coverage moved a line by 0.14 to 0.37 eV, or 14 to 27% of the species' change to the vacuum level. A line also depends on its structure: bonds 0.02 Å shorter moved one molecule's Hf 4f by 0.22 eV.", "substrate": {"about": "Its own lines are of a hole in a supercell of 96 atoms of the bulk crystal, at the slab's calculated lattice. The scales' crystals have lattices of their own, so even a pure metal's line can differ a little from the one that sets its scale.", "binding_energy_eV": {"Ru 3d5/2": {"r²SCAN": 279.99, "RPBE": 280.0, "PBEsol": 279.99}}, "clean_face's_work_function_eV": {"r²SCAN": 5.21, "RPBE": 5.02, "PBEsol": 5.3}, "work_function_with_the_species_in_r²SCAN_eV": 3.83}, "lines": [{"line": "Hf 4f7/2", "atom": "Hf1", "which_is": "Hf in HfCp2Cl2, bonded to 10 C and 2 Cl, and to O of the surface", "atoms_like_it_with_itself": 1, "bond_lengths_ang": {"C": "2.46 to 2.62", "Cl": [2.69, 2.7], "surface O": [2.13]}, "height_over_the_clean_face's_outermost_heavy_atom_ang": 2.1, "binding_energy_eV": {"r²SCAN": 16.52, "RPBE": 16.33, "PBEsol": 16.19}, "shifts": [{"from": "free HfCp2Cl2's Hf bonded to 2 Cl and 10 C", "eV": {"r²SCAN": -0.48, "RPBE": -0.59, "PBEsol": -0.46}, "initial-state_part_in_r²SCAN_eV": 1.47, "final-state_part_in_r²SCAN_eV": -1.95}], "in_r²SCAN": {"bader_charge_without_and_with_the_hole_e": [2.23, 2.05], "species'_gain_of_bader_electrons_with_the_hole": 0.75, "correction_for_the_hole's_images_already_included_eV": -0.04}}, {"line": "Cl 2p3/2", "atom": "Cl2", "which_is": "Cl in HfCp2Cl2, bonded to Hf, and to Ru of the surface", "atoms_like_it_with_itself": 2, "bond_lengths_ang": {"Hf": [2.7], "surface Ru": [2.48]}, "height_over_the_clean_face's_outermost_heavy_atom_ang": 1.2, "binding_energy_eV": {"r²SCAN": 198.37, "RPBE": 198.43, "PBEsol": 198.45}, "shifts": [{"from": "free HfCp2Cl2's Cl bonded to Hf", "eV": {"r²SCAN": -0.61, "RPBE": -0.69, "PBEsol": -0.52}, "initial-state_part_in_r²SCAN_eV": 1.72, "final-state_part_in_r²SCAN_eV": -2.33}], "in_r²SCAN": {"bader_charge_without_and_with_the_hole_e": [-0.6, -0.04], "species'_gain_of_bader_electrons_with_the_hole": 0.48, "correction_for_the_hole's_images_already_included_eV": -0.02}}, {"line": "C 1s", "atom": "C3", "which_is": "C in HfCp2Cl2, bonded to H, 2 C and Hf", "atoms_like_it_with_itself": 10, "bond_lengths_ang": {"H": [1.08], "C": [1.41, 1.41], "Hf": [2.62]}, "height_over_the_clean_face's_outermost_heavy_atom_ang": 2.2, "binding_energy_eV": {"r²SCAN": 284.4, "RPBE": 284.38, "PBEsol": 284.38}, "shifts": [{"from": "free HfCp2Cl2's C bonded to H, 2 C and Hf", "eV": {"r²SCAN": -0.93, "RPBE": -1.03, "PBEsol": -0.93}, "initial-state_part_in_r²SCAN_eV": 0.88, "final-state_part_in_r²SCAN_eV": -1.81}], "in_r²SCAN": {"bader_charge_without_and_with_the_hole_e": [-0.16, -1.28], "species'_gain_of_bader_electrons_with_the_hole": 0.51, "range_of_the_like_atoms'_initial-state_shifts_from_this_one_eV": [-0.15, 0.18], "correction_for_the_hole's_images_already_included_eV": -0.08}}, {"line": "Ru 3d5/2", "atom": "Ru4", "which_is": "surface Ru bonded to 9 Ru, and to Cl of the species", "atoms_like_it_with_itself": 2, "bond_lengths_ang": {"Ru": "2.58 to 2.74", "species Cl": [2.48]}, "height_over_the_clean_face's_outermost_heavy_atom_ang": -1.2, "binding_energy_eV": {"r²SCAN": 279.66, "RPBE": 279.69, "PBEsol": 279.72}, "shifts": [{"from": "the substrate's own line", "eV": {"r²SCAN": -0.33, "RPBE": -0.3, "PBEsol": -0.28}, "initial-state_part_in_r²SCAN_eV": -0.3, "final-state_part_in_r²SCAN_eV": -0.03}], "in_r²SCAN": {"bader_charge_without_and_with_the_hole_e": [0.1, -0.19], "correction_for_the_hole's_images_already_included_eV": 0.0}}, {"line": "O 1s", "atom": "O5", "which_is": "surface O bonded to 3 Ru, and to Hf of the species", "atoms_like_it_with_itself": 1, "bond_lengths_ang": {"Ru": [2.04, 2.13, 2.13], "species Hf": [2.13]}, "height_over_the_clean_face's_outermost_heavy_atom_ang": 0.1, "binding_energy_eV": {"r²SCAN": 530.53, "RPBE": 530.59, "PBEsol": 530.83}, "in_r²SCAN": {"bader_charge_without_and_with_the_hole_e": [-1.08, -0.76], "correction_for_the_hole's_images_already_included_eV": -0.01}}], "agreement_of_the_functionals": {"shifts_whose_sign_they_agree_on": 4, "shifts_whose_sign_they_disagree_on": 0, "their_mean_span": "0.11 eV, or 19% of the shifts' mean size"}, "clean_face's_top_atoms'_binding_energies_in_r²SCAN_eV": ["O bonded to 3 Ru, 0.0 Å deep: 530.12", "Ru bonded to O and 9 Ru, 1.1 Å deep: 280.10", "Ru bonded to 9 Ru, 1.2 Å deep: 279.49", "Ru bonded to 12 Ru, 3.2 Å deep: 280.20"], "structure": {"about": "In Å, with z along the outward normal. The atoms with lines are numbered, and the rest of the species and the slab's nearest atoms follow.", "cell_ang": [[10.788, 0.0, 0.0], [-5.394, 9.343, 0.0], [0.0, 0.0, 23.0]], "atoms": ["Hf1 0.00 0.00 0.00", "Cl2 -1.06 -2.32 -0.87", "C3 -2.22 1.39 0.05", "Ru4 1.92 1.97 -3.31", "O5 -0.64 0.37 -1.99", "C 1.21 -0.75 2.19", "C 0.95 -1.89 1.42", "C 1.75 -1.82 0.24", "C 2.45 -0.61 0.27", "C 2.08 0.08 1.46", "H 0.76 -0.52 3.14", "H 0.30 -2.71 1.68", "H 1.80 -2.58 -0.53", "H 3.14 -0.24 -0.48", "H 2.45 1.06 1.76", "C -1.65 0.08 1.82", "C -0.90 1.29 1.91", "C -1.25 2.08 0.79", "C -2.46 0.15 0.66", "H -1.63 -0.74 2.53", "H -0.22 1.57 2.69", "H -0.84 3.05 0.55", "H -2.65 1.73 -0.89", "H -3.12 -0.62 0.30", "Cl 1.49 2.06 -0.87", "Ru 0.71 -0.41 -3.31", "Ru -2.16 -0.38 -3.28", "Ru -0.75 2.06 -3.28", "O -3.42 5.09 -2.13", "O 4.66 0.41 -2.13", "Ru -0.75 -2.66 -3.31", "Ru 0.59 2.77 -5.36", "Ru 3.32 2.77 -5.34", "Ru 1.97 0.40 -5.36", "Ru -3.44 1.98 -3.36", "Ru 0.51 4.28 -3.27", "Ru 3.24 -0.41 -3.28", "Ru 3.39 4.27 -3.26", "Ru 4.66 2.07 -3.26", "Ru 1.97 -2.61 -3.28", "O 1.95 5.10 -2.16", "Ru -3.45 -2.59 -3.27", "Ru -0.74 0.42 -5.41", "Ru -2.00 4.26 -3.26"]}, "run_times": ["the ground state of a slab in VASP, in PBEsol and then RPBE and then r²SCAN (91 atoms): 1,831 s on 16 vCPUs (AMD EPYC).", "a core hole of a slab in VASP, in PBEsol and then RPBE and then r²SCAN, 5 runs (91 atoms): 1,663 to 3,348 s each on 16 vCPUs (AMD EPYC)."]}